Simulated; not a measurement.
{"formula": "Ba6AsP3", "space_group": "R3", "property": "Raman spectrum", "method": {"name": "harmonic modes at Γ, from force constants by displacements in r²SCAN+rVV10, and Born charges and Raman tensors by perturbation theory in r²SCAN, with Placzek's formula for a powder's areas at 532 nm and 300 K, off resonance", "program": "The DFT code, with our own scripts for the modes, their symmetries and their areas", "known_error": "In our tests on 40 insulators, half of 110 measured Raman lines were met within 1.4%, and nine in ten within 7%; the line of largest area was the one that is measured strongest in 8 of 10 crystals (whose spectra we took from memory), and no efficiency was set against a measured one."}, "notes": ["Strongest means of largest area. Widths aren't calculated, and a narrow line may stand taller.", "Only a few kinds of bond are examined in naming a mode's motion, so it may also stretch others.", "Stability away from Γ wasn't calculated."], "caution": "Some of these results are doubtful; see the notes after them.", "structure": {"cell": {"a": 8.194, "c": 21.343}, "sites": [["Ba", "9b", 0.0035, 0.7058, 0], ["Ba", "9b", 0.0102, 0.2955, 0.5011], ["As", "3a", 0, 0, 0.1093], ["P", "3a", 0, 0, 0.396], ["P", "3a", 0, 0, 0.6068], ["P", "3a", 0, 0, 0.8975]], "relaxed_in": "r²SCAN+rVV10", "starting_structure": "a calculated one from the Alexandria database"}, "values": {"lines_allowed_by_symmetry": 18, "strongest_line_cm-1": 82, "strongest_line_percent_of_area": 44, "strongest_line_efficiency_1e-9_per_cm_per_sr": 2200, "total_efficiency_1e-9_per_cm_per_sr": 5000, "lines": [{"frequency_cm-1": 53, "symmetry": "E", "area_percent_of_strongest": 12, "kinetic_energy_and_motion": "Ba 100%"}, {"frequency_cm-1": 60, "symmetry": "A", "area_percent_of_strongest": 4, "kinetic_energy_and_motion": "Ba 85%"}, {"frequency_cm-1": 65, "symmetry": "A", "area_percent_of_strongest": "<1", "kinetic_energy_and_motion": "Ba 94%"}, {"frequency_cm-1": 69, "symmetry": "E", "area_percent_of_strongest": 2, "kinetic_energy_and_motion": "Ba 97%"}, {"frequency_cm-1": 79, "symmetry": "E", "area_percent_of_strongest": 13, "kinetic_energy_and_motion": "Ba 99%"}, {"frequency_cm-1": 82, "symmetry": "A", "area_percent_of_strongest": 100, "kinetic_energy_and_motion": "Ba 84%"}, {"frequency_cm-1": 88, "symmetry": "E", "area_percent_of_strongest": 6, "kinetic_energy_and_motion": "Ba 85%"}, {"frequency_cm-1": 93, "symmetry": "E", "area_percent_of_strongest": 7, "kinetic_energy_and_motion": "Ba 85%"}, {"frequency_cm-1": 108, "symmetry": "A", "area_percent_of_strongest": 1, "kinetic_energy_and_motion": "Ba 97%"}, {"frequency_cm-1": 114, "symmetry": "A", "area_percent_of_strongest": 4, "kinetic_energy_and_motion": "As 52%, Ba 46%; stretches Ba–As"}, {"frequency_cm-1": 119, "symmetry": "A", "area_percent_of_strongest": 2, "kinetic_energy_and_motion": "Ba 87%"}, {"frequency_cm-1": 131, "symmetry": "E", "area_percent_of_strongest": 4, "kinetic_energy_and_motion": "As 69%, Ba 29%; stretches Ba–As"}, {"frequency_cm-1": 160, "symmetry": "A", "area_percent_of_strongest": 4, "kinetic_energy_and_motion": "P 88%; stretches Ba–P"}, {"frequency_cm-1": 169, "symmetry": "A", "area_percent_of_strongest": 44, "kinetic_energy_and_motion": "P 88%; stretches Ba–P"}, {"frequency_cm-1": 180, "symmetry": "E", "area_percent_of_strongest": 8, "kinetic_energy_and_motion": "P 89%; stretches Ba–P"}, {"frequency_cm-1": 189, "symmetry": "E", "area_percent_of_strongest": 6, "kinetic_energy_and_motion": "P 90%; stretches Ba–P"}, {"frequency_cm-1": 204, "symmetry": "A", "area_percent_of_strongest": 4, "kinetic_energy_and_motion": "P 97%; stretches Ba–P"}, {"frequency_cm-1": 211, "symmetry": "E", "area_percent_of_strongest": 5, "kinetic_energy_and_motion": "P 97%; stretches Ba–P"}], "optical_modes_by_where_symmetry_allows_them": {"Raman and infrared": "9A + 9E"}, "mean_electronic_permittivity": 6.65}, "ground_state": {"method": "r²SCAN+rVV10", "program": "dft", "energy_above_hull_meV_per_atom": 70, "magnetic_order": "none"}, "notes_on_the_results": {"notes": ["In the vibration at 82 cm⁻¹, with the largest move of an atom taken as 0.1 Å, the first-order changes of length include −0.01 to +0.02 Å for Ba–P (3.17 to 3.28 Å long, and changing most at 3.17).", "For the three strongest lines, the sites with at least 15% of the kinetic energy are: Ba1 (45%) and Ba2 (39%) in the A line at 82 cm⁻¹; P3 (60%) and P1 (16%) in the A line at 169 cm⁻¹; Ba1 (51%) and Ba2 (48%) in the E line at 79 cm⁻¹. An element's sites are numbered in the structure's order.", "With a least direct gap of only 1.16 eV in r²SCAN+rVV10, the Raman strengths are rough, and in our test a gap of 1.2 eV gave ZnO the wrong strongest line. They grow fast as a gap narrows, so any error in the gap shows in them, and a laser of 2.33 eV that is near the real gap, or above it, gives other strengths, by resonance.", "Polar modes are given at their transverse frequencies, with only the Raman area that is scattered within about 15 cm⁻¹ of those. Their longitudinal and oblique waves scatter at other frequencies, up to 243 cm⁻¹, and are left out of the lines, the total and the shares.", "The remaining notes are on the crystal's structure and ground state.", "At its size, the gap in r²SCAN+rVV10 is typically 20 to 40% too narrow, by our tests, and can be under half the real one."]}, "run_times": {"this_property": ["r²SCAN+rVV10 finite-difference Γ-point phonons with their ground state (10 atoms, 4×4×4 k-mesh): 3.0 min on 16 vCPUs (Intel Xeon).", "r²SCAN DFPT permittivity and Born charges with their ground state (10 atoms, 4×4×4 k-mesh, further k-points of its own for the field's response): 38 s on 16 vCPUs (AMD EPYC).", "r²SCAN DFPT Raman tensors and χ⁽²⁾ with their ground state (10 atoms, 3×3×3 k-mesh, 5×5×5 k-mesh for the density and further k-points of its own for the field's response): 3.8 min on 16 vCPUs (Intel Xeon).", "Together these used 2.0 vCPU-hours."]}}